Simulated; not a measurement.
{"formula": "NiCo3F8", "space_group": "P1", "property": "magnetic ground state among collinear orders", "method": {"name": "r²SCAN+U (U = 2.4 eV on Ni and 2.3 eV on Co)", "program": "dft", "known_error": "On oxides and halides with a U in our tests, it told rightly whether a magnet has a net moment or is an antiferromagnet in 158 of 184, missed measured ordered moments by 0.3 μB on average, and gave an order to 10 of 11 that really have none. Its competing phases and elements may have used any of our builds. Put on one zero, their energies agreed within 0.13 meV per atom in nine of ten, but about one magnetic run in fifty ended in another state."}, "notes": ["The moments are spins alone, and a site's is that within a sphere whose radius is about 0.4 of its atom's shortest bond.", "A label such as Co3 counts that element's sites, in the structure's order.", "In our tests on five chlorides and bromides, the gap in r²SCAN with a U was up to 1.5 eV too narrow. We have tested no fluoride, whose gap may be several eV too narrow.", "With a U, an order of the d orbitals can distort a crystal far more than it really does."], "caution": "Some of these results are doubtful; see the notes after them.", "structure": {"cell": {"a": 4.025, "b": 6.686, "c": 6.687, "alpha": 72.41, "beta": 89.86, "gamma": 72.83}, "sites": [["Ni", "1a", 0, 0, 0], ["Co", "1a", 0.5892, 0.8041, 0.3954], ["Co", "1a", 0.6883, 0.6162, 0.9946], ["Co", "1a", 0.8983, 0.1908, 0.4], ["F", "1a", 0.0602, 0.8771, 0.3334], ["F", "1a", 0.1554, 0.6859, 0.9923], ["F", "1a", 0.4315, 0.1265, 0.4021], ["F", "1a", 0.5308, 0.9387, 0.0479], ["F", "1a", 0.6702, 0.6783, 0.6936], ["F", "1a", 0.7383, 0.5279, 0.3181], ["F", "1a", 0.8569, 0.2787, 0.0727], ["F", "1a", 0.9381, 0.1282, 0.7022]], "relaxed_in": "r²SCAN+U (U = 2.4 eV on Ni and 2.3 eV on Co)", "starting_structure": "a calculated one from the Alexandria database"}, "values": {"magnetic_order": "antiferromagnetic", "kind_of_order_is_decided_in_this_method": true, "net_moment_μB_per_formula_unit": 0.0, "site_moments_μB": {"Ni": [1.72, -1.72], "Co3": [2.58, -2.58], "Co2": [2.58, -2.58], "Co1": [2.56, -2.56]}, "list_of_orders": [{"order": "the ground state's order (spins opposed in none of the Co2–Co3 pairs at 3.19 Å, half of the Co2–Ni pairs at 3.19 Å, none of the Co1–Ni pairs at 3.24 Å, all at 3.26 Å, all of the Co1–Co2 pairs at 3.27 Å, all at 3.80 Å, all of the Co3–Ni pairs at 3.81 Å and all of the Co1–Co3 pairs at 3.91 Å)", "energy_meV_per_magnetic_atom": -21}, {"order": "spins opposed in none of the Co2–Co3 pairs at 3.19 Å, half of the Co2–Ni pairs at 3.19 Å, all of the Co1–Ni pairs at 3.24 Å, none at 3.26 Å, all of the Co1–Co2 pairs at 3.27 Å, all at 3.80 Å, all of the Co3–Ni pairs at 3.81 Å and all of the Co1–Co3 pairs at 3.91 Å", "energy_meV_per_magnetic_atom": -21}, {"order": "spins opposed in all of the Co2–Co3 pairs at 3.19 Å, half of the Co2–Ni pairs at 3.19 Å, none of the Co1–Ni pairs at 3.24 Å, all at 3.26 Å, none of the Co1–Co2 pairs at 3.27 Å, all at 3.80 Å, all of the Co3–Ni pairs at 3.81 Å and all of the Co1–Co3 pairs at 3.91 Å", "energy_meV_per_magnetic_atom": -21}, {"order": "Co opposed to Ni (spins opposed in none of the Co2–Co3 pairs at 3.19 Å, all of the Co2–Ni pairs at 3.19 Å, all of the Co1–Ni pairs at 3.24 Å, all at 3.26 Å, none of the Co1–Co2 pairs at 3.27 Å, none at 3.80 Å, all of the Co3–Ni pairs at 3.81 Å and none of the Co1–Co3 pairs at 3.91 Å)", "energy_meV_per_magnetic_atom": -9.2}, {"order": "parallel spins", "energy_meV_per_magnetic_atom": 0}]}, "ground_state": {"method": "r²SCAN+U", "program": "dft", "energy_above_hull_meV_per_atom": 109}, "notes_on_the_results": {"notes": ["By their coarse meshes of k-points, the list's energies can be several meV off.", "The crystal's structure is within 0.1 Å of space group Cm.", "The crystal's relaxation began in space group Cm with 12 atoms in the primitive cell, and didn't keep that symmetry.", "Spins are opposed in half of the Co2–Ni pairs at 3.18 Å and in half of the Co1–Co3 pairs at 3.19 Å. The spins form alternating (−1 1 2) layers, 2.4 Å apart. The pairs that F bridges at over 140° are Co–F–Co at 3.80 to 4.03 Å (151 to 167°), all opposed; Co–F–Ni at 3.81 Å (167°) and 3.92 Å (153°), all opposed; and Ni–F–Ni at 4.03 Å (156°), all opposed.", "This is the lowest state found from 38 collinear starts. The list's distances and energies, per Ni or Co atom, are from rougher runs with fewer k-points, on the structure relaxed from parallel spins. With the two compared states relaxed and with the full k-points, this state lies 22 meV per Ni or Co atom below parallel spins. The list leaves out further states, from −19.2 up.", "The electrons with a U may settle in several states, and this is the lowest that a search found in this cell. The orbitals with a U have less symmetry than the starting structure, and the atoms were free to follow. A run that starts from free atoms' orbitals, with high parallel spins, ends instead in another insulating state. That lies 15 meV per atom above the lowest state that a search of the orbitals finds, with both on a starting guess that a learned potential had relaxed and DFT hadn't."]}}